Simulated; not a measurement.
{"formula": "Ti3SiN2", "space_group": "P6_3/mmc", "property": "dilute substitutional solute", "of": {"solute": "Co"}, "method": {"name": "r²SCAN supercell, relaxed in a fixed cell and corrected for its strain", "program": "dft", "known_error": "In pure non-magnetic metals, plain r²SCAN missed 22 measured heats of solution by 0.13 eV on average and up to 0.5, 32 changes of volume by 0.6 Å³ and up to 3.8, with transition metals' the worst, and 18 bindings with a vacancy by 0.07 eV and up to 0.2, and all three heats at saturation were 0.3 to 0.7 eV too high; no compound was checked."}, "notes": ["One atom of Co took the place of one of Si or Ti or N in a supercell of 108 atoms that repeats every 8.9 Å, and the atoms were relaxed in the fixed cell. Each of four unlike sites was calculated.", "An element's sites are numbered in the order in which the structure lists them."], "caution": "Some of these results are doubtful; see the notes after them.", "structure": {"cell": {"a": 2.97, "c": 17.755}, "sites": [["Ti", "2a", 0, 0, 0], ["Ti", "4f", "1/3", "2/3", 0.1366], ["Si", "2b", 0, 0, 0.25], ["N", "4f", "1/3", "2/3", 0.569]], "relaxed_in": "r²SCAN", "starting_structure": "a calculated one from the Open Quantum Materials Database"}, "values": {"replaces": "Si", "heat_of_solution_from_its_element_eV": -0.01, "chemical_potential_of_the_replaced_atom_for_that_heat_from_its_element_eV": -0.39, "heat_of_solution_at_saturation_eV": 0.74, "change_of_volume_Å3_per_solute_atom": 0.8, "solute_moment_μB": 1.4}, "ground_state": {"method": "r²SCAN", "program": "dft", "energy_above_hull_meV_per_atom": 42, "magnetic_order": "none"}, "notes_on_the_results": {"notes": ["Its heat of solution on Si is −0.01 eV, counted from ferromagnetic fcc Co (space group Fm-3m, lower in r²SCAN than its usual form). By these energies the host lies above a mixture of other phases, and so can't grow in equilibrium. The conditions that those would set stand in for its growth, and of them the one that favours the solute most is taken, with a chemical potential, counted from the element at 0 K, of −0.39 eV for Si, in equilibrium with solid TiN from the Materials Project, solid TiSi from the Materials Project and solid Ti₅Si₃N (structure by analogy). The heat would be 1.42 eV on Ti2, 2.58 eV on Ti1 and 3.38 eV on N, in the growth that favours each. So those differences needn't be site preferences. The Co prefers the site of Si to that of Ti2 by 1.77 eV where the host is grown poorest in Si or N, and the site of Si to that of Ti2 by 1.09 eV where it is poorest in Ti. At saturation the heat on Si is 0.74 eV, with chemical potentials, counted from the elements at 0 K, of −0.76 eV for Co and −0.39 eV for Si, in equilibrium with solid TiN from the Materials Project, solid TiSi from the Materials Project, solid Ti₄Co₄Si₇ from the Materials Project and solid Ti₅Si₃N (structure by analogy). That heat depends on how stable solid Ti₅Si₃N really is, for which only a predicted structure was used. The higher the heat at saturation, the less dissolves. The host lies 42 meV per atom above its competing phases of other formulas, and is taken as level with them for the chemical potentials, which is a convention: setting them by the host and some of those phases could move a heat by many times that much. r²SCAN puts the magnetic metal Co too low in energy beside many of its compounds, so a heat that is counted from it may be some tenths of an eV too high, above all where the solute loses its moment.", "With the Co on Si, relaxing moves the nearest atoms: 6 Ti by 0.04 Å outwards on average; 6 Si by 0.08 to 0.30 Å inwards. The Co ends 0.68 Å off the site, and as nearest neighbours has 4 Si at 2.34 to 2.77 Å and 4 Ti at 2.58 Å. By the cell's stress and the host's bulk modulus, each atom of Co would swell the crystal by 0.8 Å³, or 7% of a mean atom's volume. The Co has a moment of 1.39 μB. A real solute's may fluctuate or be screened, which this calculation can't show, and its size and heat depend on it. The cell has a net moment of 1.68 μB, along the solute's.", "On Ti2 the Co would change the volume by −0.1 Å³, ends 0.66 Å off the site, has a moment of 1.06 μB, and has 3 Si at 2.22 Å and 3 N at 2.59 Å. On Ti1 it would change the volume by −0.3 Å³, has a moment of 2.05 μB, and has 6 N at 2.15 Å. On N it would change the volume by +11.1 Å³, has next to no moment, and has 6 Ti at 2.13 to 2.37 Å.", "No site between the atoms was calculated. Each cell was relaxed again after the Co had been pushed 0.3 Å off its place, so that no symmetry could hold it. That lowered the cell's energy by 0.23 eV for the lone Co on Si, and the results above are for that form. A lower form may still have been missed. Zero-point motion and the entropy of vibrations are left out."]}, "run_times": {"this_property": ["Choice of a supercell: 1 s on 16 vCPUs (AMD EPYC).", "r²SCAN single point, 12 runs: from 7 s (12 atoms, 1,764 k-points) to 13 min (108 atoms, 196 k-points, spin-polarised) on 16 vCPUs (Intel Xeon), summing to 50 min.", "r²SCAN single point (108 atoms, 196 k-points, spin-polarised): 7.8 min on 32 vCPUs (AMD EPYC).", "r²SCAN relaxation in a fixed cell, 18 runs (108 atoms, 18 k-points): from 47 s (5 steps) to 15 min (spin-polarised, 7 steps) on 16 vCPUs (Intel Xeon), summing to 71 min.", "Together these used 36 vCPU-hours.", "Its runs, timed or not, include those on the perfect crystal, but not any shared ones behind its elements' energies and its competing phases."]}}